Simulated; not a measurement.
{"material": "Ni₃B on Cd₂SeTe(001)", "family": "metallic compounds on III–V and II–VI semiconductors", "design": {"semiconductor": "Cd2SeTe", "face": "(001)", "contact": "Ni3B"}, "name": "Ni₃B on Cd₂SeTe(001)", "semiconductor": "Cd2SeTe", "semiconductor_face": "(001)", "contact": "Ni3B", "contact_structure": "relaxed from COD 8102955", "contact_space_group": "Pnma", "spin": "none, so any magnetic order is left out", "terminating_element": null, "segregated_element": null, "method": "Periodic cells of alternating semiconductor and contact, each with two interfaces and its own orientation of the contact, which takes the strain. The learned potential PET-MAD chose each cell's endings and arrangement. Our DFT code then relaxed all but the semiconductor's middle in r²SCAN (PAW, 480 eV). A barrier joins r²SCAN's Fermi level to the bulk's HSE06 band edges through the electrostatic potential in that middle, with spin–orbit coupling in the valence edge. It and the interface energy are means of the cell's two interfaces. The interface energy is against the bulk semiconductor and the strained contact, whose strain energy is the learned potential's, at the chemical potentials given, which are in the middle of any range that is left free, and against the pure element for any added atoms. That with no reservoir has each cell at the potentials that favour it least, of those that the two crystals allow with the difference between the two mixed elements held as given. A relaxation has settled once its forces are under 0.12 eV/Å and the next step promises under 0.03 eV, or once they are under 0.35 eV/Å and two steps have gained under 0.03 eV.", "check_against_measurements": {"summary": "This method failed its comparison with measurements on such contacts. Against 47 published barriers of cleanly laid contacts on III–V crystals, nearly all pure metals and two on an antimony-covered face, it was 0.30 eV off (root mean square), and 0.19 eV too low on average. The difference between two contacts on one crystal was 0.22 eV off, which is worse than the 0.17 eV of predicting none, though the difference between two semiconductors under one metal did beat that. These compounds, the ordered alloys and interface energies are unchecked. So these values are this method's, and aren't known to be a real contact's.", "properties": {}}, "notes": ["with one cell, the barrier is that of the arrangement found, and another search could give a different one", "every interface is clean and at 0 K; the search lets the outer 3 to 4 Å of each crystal mix, which for a reactive metal can take up most or all of the contact, as that may be only 11 Å thick", "the search is short and can miss the lowest arrangement, and the barriers have no image lowering or band bending", "the k-mesh is shifted to leave out the zone's centre, so states at a band's very edge aren't sampled; a negative barrier means that the Fermi level lies in the band, and its size is rough", "VASP supplied the band edges' small steps from the k-mesh to the true extrema, and the spin–orbit shift", "the two mixed elements' chemical potentials differ as the energies of formation of CdSe and CdTe do, or as nearly as the contact allows", "Cd₂SeTe is an ordered crystal, which stands for the alloy with equal parts", "a parent compound's calculated gap is 0.2 to 0.4 eV too narrow, so this crystal's is probably narrower than the real alloy's", "the comparison with measurements above has no II–VI crystal; in a separate one, electron barriers on ZnS, ZnTe and CdTe were nearly 0.4 eV too low"], "caution": "Some of these results are doubtful; see the notes after them.", "electron_barrier_eV": 0.38, "hole_barrier_eV": 0.71, "hse06_band_gap_eV": 1.1, "interface_energy_J_per_m2": 1.64, "interface_energy_with_no_reservoir_J_per_m2": 1.9, "values_are": "means over the cells", "cells_without_a_result": 0, "barrier_standard_error_eV": 0.14, "barrier_standard_error_is": "from the 0.14 eV by which such a contact's cells usually scatter", "chemical_potentials_against_the_elements_eV": {"Cd": -0.55, "Se": -0.95, "Te": -0.55, "Ni": -0.16, "B": -0.48}, "cells": [{"contact_face": "(100)", "contact_strains_percent": [-2.2, -3.0], "area_angstrom2": 81.0, "formula": "B25Cd36Ni78Se20Te20", "electron_barrier_eV": 0.38, "hole_barrier_eV": 0.71, "interface_energy_J_per_m2": 1.64, "rough_electron_barriers_at_the_semiconductors_upper_and_lower_faces_from_the_field_in_its_middle_eV": [0.45, 0.31], "k_mesh": [4, 2, 1], "largest_force_eV_per_angstrom": 0.062, "relaxation_settled": true, "thickest_mixed_layer_angstrom": 0.0, "contact_atoms": 103, "contact_atoms_over_3.6_angstrom_from_the_semiconductors": 63, "structure_from_the_learned_potential": {"lattice_angstrom": [[4.5, 4.501, 0.0], [-9.0, 9.002, 0.0], [-1.858, -1.698, 40.858]], "species": ["Ni", "Ni", "Ni", "Ni", "Ni", "Ni", "B", "B", "B", "Ni", "Ni", "Ni", "Ni", "Ni", "Ni", "Ni", "Ni", "Ni", "Ni", "B", "B", "B", "B", "Ni", "Ni", "Ni", "Ni", "Ni", "Ni", "Ni", "Ni", "Se", "Se", "Se", "Se", "Cd", "Cd", "Cd", "Cd", "Te", "Te", "Te", "Te", "Cd", "Cd", "Cd", "Cd", "Se", "Se", "Se", "Se", "Cd", "Cd", "Cd", "Cd", "Te", "Te", "Te", "Te", "Cd", "Cd", "Cd", "Cd", "Se", "Se", "Se", "Se", "Cd", "Cd", "Cd", "Cd", "Te", "Te", "Te", "Te", "Cd", "Cd", "Cd", "Cd", "Se", "Se", "Se", "Se", "Cd", "Cd", "Cd", "Cd", "Te", "Te", "Te", "Te", "Cd", "Cd", "Cd", "Cd", "Se", "Se", "Se", "Se", "Cd", "Cd", "Cd", "Cd", "Te", "Te", "Te", "Te", "Ni", "Ni", "Ni", "Ni", "Ni", "Ni", "Ni", "B", "B", "Ni", "Ni", "B", "Ni", "Ni", "Ni", "Ni", "Ni", "Ni", "Ni", "Ni", "Ni", "B", "B", "B", "Ni", "Ni", "Ni", "Ni", "Ni", "Ni", "B", "B", "B", "Ni", "Ni", "Ni", "Ni", "Ni", "Ni", "Ni", "Ni", "Ni", "Ni", "Ni", "Ni", "B", "B", "B", "Ni", "Ni", "Ni", "Ni", "Ni", "Ni", "B", "B", "B", "Ni", "Ni", "Ni", "Ni", "Ni", "Ni", "Ni", "Ni", "Ni", "Ni", "Ni", "Ni", "B", "B", "B"], "cartesian_positions_angstrom": [[0.28, 7.132, -17.696], [3.273, 4.06, -17.614], [-2.6, 9.994, -17.583], [-7.135, 10.121, -17.438], [-1.266, 4.116, -17.401], [-4.186, 7.127, -17.434], [-4.01, 11.43, -16.905], [1.976, 5.515, -16.876], [-1.178, 8.537, -16.904], [-6.46, 7.646, -16.658], [-0.546, 1.702, -16.667], [-4.751, 9.419, -16.616], [-1.842, 6.477, -16.712], [-3.551, 4.735, -16.662], [1.179, 3.315, -16.478], [0.193, 5.451, -15.883], [-8.442, 8.764, -15.796], [-2.549, 2.72, -15.702], [-5.727, 11.43, -15.632], [-0.737, 3.527, -15.577], [-7.462, 10.477, -15.563], [-4.819, 7.664, -15.541], [-3.484, 6.392, -15.541], [-5.465, 5.74, -15.463], [-2.844, 8.296, -15.449], [-0.421, 7.703, -15.225], [-3.345, 10.972, -15.019], [2.455, 4.928, -14.971], [-2.01, 5.051, -14.727], [-6.187, 9.032, -14.616], [0.078, 2.096, -14.357], [-4.95, 12.776, -13.854], [0.352, 4.415, -13.83], [-4.116, 4.743, -13.783], [-4.022, 9.253, -13.719], [2.166, 6.795, -12.986], [-2.133, 7.059, -12.935], [-6.644, 7.179, -12.694], [-6.716, 10.61, -12.567], [-0.088, 2.157, -11.06], [0.023, 6.802, -11.058], [-4.398, 6.832, -10.966], [-4.456, 11.207, -10.834], [-0.025, 4.493, -9.399], [-4.463, 4.54, -9.324], [4.414, 4.484, -9.23], [-4.464, 8.974, -9.165], [-2.18, 8.999, -7.782], [-6.784, 9.004, -7.798], [2.16, 4.501, -7.81], [-2.224, 4.499, -7.831], [-2.25, 6.751, -6.324], [-2.25, 11.252, -6.324], [-6.75, 11.252, -6.324], [2.25, 6.751, -6.324], [0.0, 6.751, -4.631], [-4.5, 6.751, -4.631], [-4.5, 11.252, -4.631], [0.0, 2.25, -4.631], [0.0, 9.002, -2.94], [-4.5, 9.002, -2.94], [0.0, 0.0, -2.94], [0.0, 4.501, -2.94], [-2.25, 9.002, -1.47], [-6.75, 9.002, -1.47], [2.25, 4.501, -1.47], [-2.25, 4.501, -1.47], [-2.25, 6.751, 0.0], [-2.25, 11.252, 0.0], [-6.75, 11.252, 0.0], [2.25, 6.751, 0.0], [0.0, 6.751, 1.693], [-4.5, 6.751, 1.693], [-4.5, 11.252, 1.693], [0.0, 2.25, 1.693], [0.0, 9.002, 3.384], [-4.5, 9.002, 3.384], [0.0, 0.0, 3.384], [0.0, 4.501, 3.384], [-2.25, 9.002, 4.854], [-6.75, 9.002, 4.854], [2.25, 4.501, 4.854], [-2.25, 4.501, 4.854], [-2.25, 6.751, 6.324], [-2.25, 11.252, 6.324], [-6.75, 11.252, 6.324], [2.25, 6.751, 6.324], [-0.001, 6.738, 8.019], [-4.492, 6.722, 8.013], [-4.502, 11.195, 7.994], [-0.008, 2.2, 8.033], [4.398, 4.402, 9.703], [-4.366, 8.955, 9.713], [0.009, 4.466, 9.698], [-0.076, 8.964, 9.729], [-6.729, 9.023, 11.075], [-2.279, 4.74, 11.163], [2.203, 4.596, 11.19], [-2.218, 9.267, 11.243], [2.04, 2.369, 12.447], [-2.413, 7.102, 12.625], [-6.447, 7.863, 13.412], [-2.144, 3.562, 13.476], [-0.26, 0.876, 13.935], [-4.323, 10.369, 13.926], [0.26, 5.759, 13.977], [-4.568, 5.569, 14.482], [0.212, 3.345, 14.894], [-6.727, 10.273, 14.889], [-3.958, 7.97, 14.905], [-2.145, 6.088, 15.062], [2.25, 6.287, 15.43], [-3.806, 12.343, 15.4], [2.906, 3.972, 15.857], [-5.284, 9.071, 15.946], [-1.004, 4.737, 15.976], [-6.008, 7.131, 16.01], [-3.025, 4.031, 16.102], [1.585, 2.617, 16.183], [-3.31, 9.93, 16.205], [-0.162, 6.761, 16.254], [0.117, 1.207, 16.334], [0.86, 4.613, 16.942], [-5.405, 10.914, 16.903], [-2.224, 7.886, 16.823], [-3.99, 6.106, 16.905], [-6.946, 9.09, 17.08], [-1.025, 3.129, 17.122], [2.818, 5.464, 17.303], [-3.17, 11.646, 17.252], [-0.24, 8.577, 17.22], [-4.55, 8.403, 17.71], [-1.568, 5.425, 17.758], [1.48, 2.376, 18.054], [-1.585, 9.945, 17.999], [-4.605, 12.922, 18.073], [1.442, 6.834, 18.065], [-2.904, 6.831, 18.445], [-5.857, 9.797, 18.611], [0.143, 3.741, 18.645], [-3.652, 4.682, 18.809], [-6.631, 7.686, 18.952], [-0.64, 1.656, 18.964], [-0.872, 7.507, 18.791], [-3.875, 10.53, 18.792], [2.147, 4.514, 18.999], [-4.571, 6.73, 19.605], [-7.568, 9.7, 19.751], [-1.625, 3.739, 19.621], [-2.906, 8.48, 19.637], [-5.863, 11.454, 19.789], [0.069, 5.461, 19.655], [0.835, 7.492, 19.932], [-2.16, 10.447, 19.948], [3.9, 4.427, 20.018], [-2.302, 6.156, 20.352], [-5.268, 9.167, 20.445], [0.647, 3.174, 20.514], [-0.795, 9.139, 20.701], [-3.781, 12.123, 20.806], [2.164, 6.199, 20.807], [-3.996, 7.856, 21.245], [-7.04, 10.878, 21.338], [-1.036, 4.82, 21.258], [-3.007, 4.063, 21.544], [-5.993, 7.073, 21.516], [-0.032, 1.082, 21.59], [-0.242, 6.866, 21.538], [-3.225, 9.855, 21.595], [2.747, 3.895, 21.643], [-3.957, 6.112, 22.226], [-6.927, 9.118, 22.323], [-0.986, 3.117, 22.445], [-2.269, 7.801, 22.287], [-5.279, 10.839, 22.36], [0.683, 4.837, 22.306], [-0.259, 8.572, 22.576], [-3.165, 11.584, 22.66], [2.76, 5.642, 22.662]]}, "structure_relaxed_in_r2scan": {"lattice_angstrom": [[4.5, 4.501, 0.0], [-9.0, 9.002, 0.0], [-1.858, -1.696, 40.846]], "species": ["Ni", "Ni", "Ni", "Ni", "Ni", "Ni", "B", "B", "B", "Ni", "Ni", "Ni", "Ni", "Ni", "Ni", "Ni", "Ni", "Ni", "Ni", "B", "B", "B", "B", "Ni", "Ni", "Ni", "Ni", "Ni", "Ni", "Ni", "Ni", "Se", "Se", "Se", "Se", "Cd", "Cd", "Cd", "Cd", "Te", "Te", "Te", "Te", "Cd", "Cd", "Cd", "Cd", "Se", "Se", "Se", "Se", "Cd", "Cd", "Cd", "Cd", "Te", "Te", "Te", "Te", "Cd", "Cd", "Cd", "Cd", "Se", "Se", "Se", "Se", "Cd", "Cd", "Cd", "Cd", "Te", "Te", "Te", "Te", "Cd", "Cd", "Cd", "Cd", "Se", "Se", "Se", "Se", "Cd", "Cd", "Cd", "Cd", "Te", "Te", "Te", "Te", "Cd", "Cd", "Cd", "Cd", "Se", "Se", "Se", "Se", "Cd", "Cd", "Cd", "Cd", "Te", "Te", "Te", "Te", "Ni", "Ni", "Ni", "Ni", "Ni", "Ni", "Ni", "B", "B", "Ni", "Ni", "B", "Ni", "Ni", "Ni", "Ni", "Ni", "Ni", "Ni", "Ni", "Ni", "B", "B", "B", "Ni", "Ni", "Ni", "Ni", "Ni", "Ni", "B", "B", "B", "Ni", "Ni", "Ni", "Ni", "Ni", "Ni", "Ni", "Ni", "Ni", "Ni", "Ni", "Ni", "B", "B", "B", "Ni", "Ni", "Ni", "Ni", "Ni", "Ni", "B", "B", "B", "Ni", "Ni", "Ni", "Ni", "Ni", "Ni", "Ni", "Ni", "Ni", "Ni", "Ni", "Ni", "B", "B", "B"], "cartesian_positions_angstrom": [[0.271, 7.137, -17.708], [3.265, 4.061, -17.604], [-2.617, 9.994, -17.586], [-7.132, 10.115, -17.435], [-1.264, 4.113, -17.424], [-4.182, 7.119, -17.464], [-4.019, 11.453, -16.902], [1.962, 5.542, -16.878], [-1.189, 8.543, -16.897], [-6.452, 7.64, -16.675], [-0.542, 1.699, -16.693], [-4.756, 9.417, -16.613], [-1.85, 6.477, -16.716], [-3.553, 4.734, -16.684], [1.173, 3.306, -16.476], [0.197, 5.447, -15.892], [-8.43, 8.764, -15.79], [-2.541, 2.729, -15.684], [-5.713, 11.436, -15.622], [-0.73, 3.525, -15.594], [-7.447, 10.481, -15.549], [-4.8, 7.657, -15.56], [-3.492, 6.385, -15.529], [-5.466, 5.742, -15.486], [-2.839, 8.297, -15.462], [-0.418, 7.717, -15.232], [-3.35, 10.966, -15.038], [2.424, 4.916, -14.994], [-2.003, 5.045, -14.74], [-6.199, 9.032, -14.643], [0.049, 2.05, -14.391], [-4.971, 12.817, -13.856], [0.276, 4.404, -13.826], [-4.113, 4.759, -13.802], [-4.029, 9.259, -13.729], [2.185, 6.746, -12.979], [-2.093, 7.044, -12.965], [-6.621, 7.158, -12.711], [-6.745, 10.612, -12.592], [-0.081, 2.177, -11.015], [0.04, 6.808, -11.039], [-4.374, 6.827, -10.965], [-4.453, 11.218, -10.834], [-0.016, 4.507, -9.364], [-4.467, 4.549, -9.301], [4.423, 4.488, -9.207], [-4.468, 8.977, -9.159], [-2.181, 8.997, -7.773], [-6.779, 9.003, -7.783], [2.171, 4.505, -7.79], [-2.225, 4.502, -7.821], [-2.25, 6.751, -6.324], [-2.25, 11.252, -6.324], [-6.75, 11.252, -6.324], [2.25, 6.751, -6.324], [0.0, 6.751, -4.631], [-4.5, 6.751, -4.631], [-4.5, 11.252, -4.631], [0.0, 2.25, -4.631], [0.0, 9.002, -2.94], [-4.5, 9.002, -2.94], [0.0, 0.0, -2.94], [0.0, 4.501, -2.94], [-2.25, 9.002, -1.47], [-6.75, 9.002, -1.47], [2.25, 4.501, -1.47], [-2.25, 4.501, -1.47], [-2.25, 6.751, 0.0], [-2.25, 11.252, 0.0], [-6.75, 11.252, 0.0], [2.25, 6.751, 0.0], [0.0, 6.751, 1.693], [-4.5, 6.751, 1.693], [-4.5, 11.252, 1.693], [0.0, 2.25, 1.693], [0.0, 9.002, 3.384], [-4.5, 9.002, 3.384], [0.0, 0.0, 3.384], [0.0, 4.501, 3.384], [-2.25, 9.002, 4.854], [-6.75, 9.002, 4.854], [2.25, 4.501, 4.854], [-2.25, 4.501, 4.854], [-2.25, 6.751, 6.324], [-2.25, 11.252, 6.324], [-6.75, 11.252, 6.324], [2.25, 6.751, 6.324], [0.0, 6.722, 8.015], [-4.492, 6.715, 8.012], [-4.5, 11.187, 7.988], [-0.01, 2.201, 8.029], [4.4, 4.398, 9.687], [-4.366, 8.95, 9.71], [-0.012, 4.458, 9.709], [-0.059, 8.948, 9.718], [-6.736, 9.024, 11.061], [-2.288, 4.748, 11.184], [2.205, 4.581, 11.164], [-2.203, 9.261, 11.216], [2.043, 2.369, 12.461], [-2.425, 7.133, 12.655], [-6.452, 7.884, 13.422], [-2.133, 3.584, 13.515], [-0.273, 0.86, 13.954], [-4.31, 10.37, 13.914], [0.277, 5.757, 13.991], [-4.569, 5.587, 14.489], [0.208, 3.341, 14.924], [-6.72, 10.246, 14.886], [-3.975, 7.99, 14.901], [-2.136, 6.092, 15.071], [2.248, 6.295, 15.462], [-3.811, 12.347, 15.418], [2.884, 3.965, 15.858], [-5.286, 9.066, 15.964], [-1.011, 4.743, 15.994], [-6.009, 7.146, 16.025], [-3.031, 4.045, 16.121], [1.6, 2.579, 16.175], [-3.312, 9.949, 16.201], [-0.162, 6.77, 16.284], [0.098, 1.217, 16.342], [0.852, 4.635, 16.95], [-5.402, 10.909, 16.902], [-2.233, 7.884, 16.828], [-4.011, 6.113, 16.928], [-6.952, 9.114, 17.1], [-1.021, 3.14, 17.135], [2.825, 5.45, 17.311], [-3.169, 11.646, 17.257], [-0.247, 8.58, 17.208], [-4.566, 8.411, 17.729], [-1.576, 5.424, 17.777], [1.48, 2.392, 18.054], [-1.592, 9.94, 17.997], [-4.599, 12.918, 18.075], [1.452, 6.818, 18.08], [-2.901, 6.838, 18.441], [-5.856, 9.806, 18.623], [0.145, 3.739, 18.649], [-3.644, 4.674, 18.794], [-6.634, 7.682, 18.945], [-0.638, 1.651, 18.958], [-0.867, 7.512, 18.787], [-3.872, 10.531, 18.789], [2.148, 4.514, 19.003], [-4.568, 6.726, 19.596], [-7.569, 9.698, 19.749], [-1.618, 3.739, 19.626], [-2.901, 8.473, 19.641], [-5.859, 11.453, 19.794], [0.076, 5.458, 19.66], [0.83, 7.492, 19.923], [-2.166, 10.449, 19.939], [3.897, 4.433, 20.015], [-2.302, 6.154, 20.348], [-5.271, 9.174, 20.458], [0.654, 3.162, 20.513], [-0.8, 9.151, 20.695], [-3.786, 12.136, 20.806], [2.165, 6.213, 20.8], [-4.004, 7.857, 21.234], [-7.038, 10.873, 21.333], [-1.041, 4.82, 21.253], [-3.012, 4.069, 21.53], [-5.997, 7.078, 21.493], [-0.033, 1.085, 21.582], [-0.256, 6.874, 21.517], [-3.23, 9.866, 21.572], [2.739, 3.904, 21.629], [-3.952, 6.12, 22.208], [-6.924, 9.12, 22.323], [-0.977, 3.123, 22.433], [-2.281, 7.81, 22.27], [-5.288, 10.85, 22.354], [0.679, 4.841, 22.293], [-0.25, 8.567, 22.562], [-3.165, 11.582, 22.648], [2.765, 5.645, 22.648]]}}], "notes_on_the_results": {"notes": ["in cell 1 the two interfaces together are rich in the semiconductor's anions, as the search could choose among a face's endings and add atoms; a real contact with fewer to draw on could have another barrier", "the search could add or remove atoms at the chemical potentials given, as if from a reservoir, and the interface energy includes what that gained; had the two crystals been their only source, with pure elements left over or the alloy's proportions shifted, the same cells would give 1.90 J/m², or less if those elements reacted in turn", "along (001) this ordered alloy is a stack of pure planes, and the search tried only three of each face's four endings, so which parent compound's layer meets the contact, and a surplus of up to a plane, may come from that limit or from only a slight preference"]}, "run_times": ["structure search with the learned potential PET-MAD, 2 runs (104 to 179 atoms): 833 to 1,141 s each on 16 vCPUs (AMD EPYC, Intel Xeon).", "r²SCAN relaxation in our DFT code (179 atoms): 382 s on 16 vCPUs (Intel Xeon).", "r²SCAN single point in our DFT code (179 atoms): 465 s on 60 vCPUs (Intel Xeon)."]}